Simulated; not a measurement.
{"material": "PbZr₀.₇₅Ti₀.₂₅O₃/PbSnO₃ on PbSnO₃(001)", "family": "junctions of perovskite oxides", "design": {"substrate": "PbSnO3", "face": "001", "first": "PbZr0.75Ti0.25O3", "second": "PbSnO3"}, "junction": "PbZr₀.₇₅Ti₀.₂₅O₃/PbSnO₃ on PbSnO₃(001)", "structure": "perovskite", "substrate": "PbSnO₃", "face": "(001)", "method": {"program": "dft", "version": "0.2.0 for most permittivities and relaxations of superlattices", "settings": "PAW at 520 eV. Each layer is relaxed in r²SCAN as a strained bulk crystal. Its band edges are those of a dielectric-dependent hybrid, which is PBE0 with its share of exact exchange set once to the inverse of the layer's electronic permittivity in r²SCAN. r²SCAN adds the shifts from a finer k-mesh and from spin–orbit coupling. The potentials at the atoms of an r²SCAN superlattice line up the two layers, whose middles are held while the interfaces relax, and the barriers are the mean of its two interfaces'."}, "check_against_measurements": {"summary": "The barrier for holes was compared with five measured junctions (Schafranek et al., 2011; Treske et al., 2015; Baniecki et al., 2017; Kim et al., 2019; Hoffmann et al., 2026), which are too few for a verdict. Two of the five are photoemission values that their authors think 0.3 and 0.4 eV too small, and two more junctions were left out since laboratories disagree. Its mean error was 0.58 eV in a value, more than the measured values' mean size of 0.34 eV, and 0.43 eV in a change between two junctions, which beats predicting no change (0.73 eV) only through one of the five. Two barriers calculated as 1.1 eV were measured as 0.16 and 0.30 eV, and one calculated as −0.54 eV as 0.15 eV. HSE06, which hadn't been chosen beforehand, did better on the same five, with 0.37 eV in a value and 0.16 eV in a change. The barrier for electrons did worse than predicting no change, with a mean error of 1.2 eV on six junctions, whose values were derived from valence offsets and gaps, or from tunnelling fits that their authors call underestimates (Kim et al., 2017 and 2019; Cho et al., 2021). Alloys and the gaps are unchecked.", "properties": {"barrier for holes": {"bar": "missed, with too few cases, an error in a change of 0.43 eV, against a bar of 0.35 and 0.73 for predicting no change, and an error in a value of 0.58 eV, against a bar of 0.17", "least_change_taken_as_resolved": "0.75 eV"}}, "failed": {"barrier for electrons": "an error in a change of 0.83 eV, against a bar of 0.13 and 0.27 for predicting no change"}}, "warnings": "An alloy is one small ordered cell, the interfaces are undoped, and the atoms don't vibrate. Whether a layer could be grown, or would relax its strain, separate or take another structure, is untested. Each bulk layer keeps a centre of inversion, so a ferroelectric is calculated unpolarised. The superlattice's free planes can polarise. In five junctions with a titanate, barring their moves in the plane changed the r²SCAN line-up by up to 0.05 eV. Relaxed in the DFT code's r²SCAN, eleven alloys' lattice constants lay from 0.1% below to 0.8% above the interpolated ones, so an alloy's strains can be out by that much. Two B cations in equal amounts are in rock-salt order, whose gap may be far from a random alloy's. The layers share an AO plane at one interface and a BO₂ plane at the other, and the barriers are the mean of the two. Those planes leave no charge even where the cations' valences differ, so any electron gas is left out.", "definitions": "The barrier for electrons is the second layer's conduction edge less the first's, and that for holes is the first's valence edge less the second's. Of the four methods, the last is the result, and the only one that the check against measurements speaks of. The substrate only sets the lattice in the plane. Strain is positive under tension, against a lattice that in an alloy is interpolated linearly between calculated ones.", "barriers_from_the_first_layer_into_the_second_eV": {"r²SCAN": {"electrons": -0.404, "holes": 0.144}, "HSE06": {"electrons": -0.62, "holes": 0.26}, "dielectric-dependent hybrid": {"electrons": -0.585, "holes": 0.314}, "that hybrid with spin–orbit coupling": {"electrons": -0.499, "holes": 0.319}}, "calculated_alignment": "staggered (type II)", "layers": [{"material": "PbZr₀.₇₅Ti₀.₂₅O₃", "is_an_ordered_model_of_an_alloy": true, "strains_along_the_cell_vectors_in_the_plane_percent": [-0.28, -0.28], "principal_strains_in_the_plane_percent": [-0.28, -0.28], "strain_along_the_growth_percent": 0.63, "mean_bonds_A": {"Zr–O": 2.1, "Ti–O": 1.99}, "mean_B_O_B_angles_degrees": {"in the plane": 161.7, "across the plane": 162.8}, "electronic_permittivity_r2scan": 6.31, "share_of_exact_exchange": 0.159, "orbitals_of_the_edges_r2scan": {"valence": {"O 2p": 0.768, "Pb 6s": 0.225}, "conduction": {"O 2p": 0.013, "Zr 4d": 0.239, "Ti 3d": 0.722, "Pb 6p": 0.024}}, "gap_eV": {"r²SCAN": 2.451, "HSE06": 3.238, "dielectric-dependent hybrid": 3.292, "that hybrid with spin–orbit coupling": 3.182}, "structure_before_relaxing_A": {"symbols": ["O", "O", "O", "O", "O", "O", "O", "O", "O", "O", "O", "O", "Zr", "Zr", "Zr", "Ti", "Pb", "Pb", "Pb", "Pb"], "cell": [[5.759, 0.0, 0.0], [0.0, 5.759, 0.0], [0.0, 0.0, 8.181608]], "positions": [[1.295775, 1.583725, -0.204517], [4.175275, 1.295775, 0.204517], [1.583725, 4.463225, -0.204517], [4.463225, 4.175275, 0.204517], [0.287982, 0.0, 2.045402], [2.591518, 2.8795, 2.045402], [1.583725, 1.295775, 4.295321], [4.463225, 1.583725, 3.886287], [1.295775, 4.175275, 4.295321], [4.175275, 4.463225, 3.886287], [-0.287982, 0.0, 6.136206], [3.167482, 2.8795, 6.136206], [0.0, 0.0, 0.0], [2.8795, 2.8795, 0.0], [0.0, 0.0, 4.090804], [2.8795, 2.8795, 4.090804], [2.8795, 0.0, 2.045402], [0.0, 2.8795, 2.045402], [2.8795, 0.0, 6.136206], [0.0, 2.8795, 6.136206]]}, "structure_after_relaxing_A": {"symbols": ["O", "O", "O", "O", "O", "O", "O", "O", "O", "O", "O", "O", "Zr", "Zr", "Zr", "Ti", "Pb", "Pb", "Pb", "Pb"], "cell": [[5.759, 0.0, 0.0], [0.0, 5.759, 0.0], [0.011974, -0.044985, 8.219317]], "positions": [[1.15009, 1.700054, 7.954299], [3.987874, 1.11164, 0.022319], [1.7831, 4.602375, 8.196998], [4.620885, 4.013961, 0.265018], [0.249461, 0.199915, 2.058888], [2.675028, 2.656936, 2.119355], [1.523885, 1.432822, 4.371245], [4.333083, 1.518455, 4.087797], [1.437891, 4.19556, 4.13152], [4.247089, 4.281193, 3.848072], [5.521513, -0.2449, 6.160429], [3.095946, 3.057079, 6.099962], [0.0, 0.0, 0.0], [2.8795, 2.8795, 0.0], [0.005987, -0.022493, 4.109658], [2.885487, 2.857007, 4.109658], [2.839732, 0.07411, 2.075166], [0.017071, 2.855751, 2.1686], [2.931243, -0.119095, 6.144151], [-0.005096, 2.858264, 6.050717]]}}, {"material": "PbSnO₃", "is_an_ordered_model_of_an_alloy": false, "strains_along_the_cell_vectors_in_the_plane_percent": [0.0, 0.0], "principal_strains_in_the_plane_percent": [0.0, 0.0], "strain_along_the_growth_percent": -0.24, "mean_bonds_A": {"Sn–O": 2.066}, "mean_B_O_B_angles_degrees": {"in the plane": 160.4, "across the plane": 159.3}, "electronic_permittivity_r2scan": 5.58, "share_of_exact_exchange": 0.179, "orbitals_of_the_edges_r2scan": {"valence": {"O 2p": 0.794, "Pb 6s": 0.194, "Pb 6p": 0.005}, "conduction": {"O 2s": 0.125, "O 2p": 0.263, "Sn 5s": 0.56, "Pb 6s": 0.045, "Pb 6p": 0.006}}, "gap_eV": {"r²SCAN": 2.191, "HSE06": 2.878, "dielectric-dependent hybrid": 3.022, "that hybrid with spin–orbit coupling": 3.003}, "structure_before_relaxing_A": {"symbols": ["O", "O", "O", "O", "O", "O", "O", "O", "O", "O", "O", "O", "Sn", "Sn", "Sn", "Sn", "Pb", "Pb", "Pb", "Pb"], "cell": [[5.759, 0.0, 0.0], [0.0, 5.759, 0.0], [0.0, 0.0, 8.144]], "positions": [[1.295775, 1.583725, -0.203611], [4.175275, 1.295775, 0.203611], [1.583725, 4.463225, -0.203611], [4.463225, 4.175275, 0.203611], [0.287934, 0.0, 2.036], [2.591566, 2.8795, 2.036], [1.295775, 1.583725, 4.275611], [4.175275, 1.295775, 3.868389], [1.583725, 4.463225, 4.275611], [4.463225, 4.175275, 3.868389], [-0.287934, 0.0, 6.108], [3.167434, 2.8795, 6.108], [0.0, 0.0, 0.0], [2.8795, 2.8795, 0.0], [0.0, 0.0, 4.072], [2.8795, 2.8795, 4.072], [2.8795, 0.0, 2.036], [0.0, 2.8795, 2.036], [2.8795, 0.0, 6.108], [0.0, 2.8795, 6.108]]}, "structure_after_relaxing_A": {"symbols": ["O", "O", "O", "O", "O", "O", "O", "O", "O", "O", "O", "O", "Sn", "Sn", "Sn", "Sn", "Pb", "Pb", "Pb", "Pb"], "cell": [[5.759, 0.0, 0.0], [0.0, 5.759, 0.0], [0.0, 0.0, 8.124748]], "positions": [[1.300225, 1.57681, 7.831419], [4.179725, 1.30269, 0.293329], [1.579275, 4.45631, 7.831419], [4.458775, 4.18219, 0.293329], [0.369822, 0.029134, 2.031187], [2.509678, 2.908634, 2.031187], [1.300225, 1.57681, 4.355703], [4.179725, 1.30269, 3.769045], [1.579275, 4.45631, 4.355703], [4.458775, 4.18219, 3.769045], [5.389178, -0.029134, 6.093561], [3.249322, 2.850366, 6.093561], [0.0, -0.0, 0.0], [2.8795, 2.8795, 0.0], [0.0, -0.0, 4.062374], [2.8795, 2.8795, 4.062374], [2.92934, -0.06949, 2.031187], [-0.04984, 2.81001, 2.031187], [2.82966, 0.06949, 6.093561], [0.04984, 2.94899, 6.093561]]}}], "superlattice": {"thicknesses_A": {"PbSnO₃": 22.3, "PbZr₀.₇₅Ti₀.₂₅O₃": 26.7}, "atoms_held": [1, 3, 6, 8, 11, 14, 17, 20, 23, 26, 29, 31, 34, 36, 39, 42, 45, 48, 51, 53, 56, 59, 63, 66, 70, 73, 76, 79, 82, 85, 89, 92, 95, 98, 102, 105, 108, 111, 115, 118], "structure_before_relaxing_A": {"symbols": ["O", "O", "O", "O", "O", "O", "O", "O", "O", "O", "O", "O", "O", "O", "O", "O", "O", "O", "O", "O", "O", "O", "O", "O", "O", "O", "O", "O", "O", "O", "O", "O", "O", "Sn", "Sn", "Sn", "Sn", "Sn", "Sn", "Sn", "Sn", "Sn", "Sn", "Sn", "Pb", "Pb", "Pb", "Pb", "Pb", "Pb", "Pb", "Pb", "Pb", "Pb", "Pb", "O", "O", "O", "O", "O", "O", "O", "O", "O", "O", "O", "O", "O", "O", "O", "O", "O", "O", "O", "O", "O", "O", "O", "O", "O", "O", "O", "O", "O", "O", "O", "O", "O", "O", "O", "O", "O", "O", "O", "Zr", "Zr", "Zr", "Zr", "Zr", "Zr", "Zr", "Zr", "Zr", "Zr", "Ti", "Ti", "Ti", "Pb", "Pb", "Pb", "Pb", "Pb", "Pb", "Pb", "Pb", "Pb", "Pb", "Pb", "Pb", "Pb"], "cell": [[5.759, 0.0, 0.0], [0.0, 5.759, 0.0], [0.038916, -0.146201, 49.055837]], "positions": [[1.33914, 1.430609, 48.762508], [1.300225, 1.57681, 7.831419], [1.300225, 1.57681, 15.956167], [4.179725, 1.30269, 8.418077], [4.179725, 1.30269, 16.542825], [1.61819, 4.310109, 48.762508], [1.579275, 4.45631, 7.831419], [1.579275, 4.45631, 15.956167], [4.458775, 4.18219, 8.418077], [4.458775, 4.18219, 16.542825], [0.369822, 0.029134, 2.031187], [0.369822, 0.029134, 10.155935], [0.369822, 0.029134, 18.280683], [2.509678, 2.908634, 2.031187], [2.509678, 2.908634, 10.155935], [2.509678, 2.908634, 18.280683], [1.300225, 1.57681, 4.355703], [1.300225, 1.57681, 12.480451], [1.300225, 1.57681, 20.605199], [4.179725, 1.30269, 3.769045], [4.179725, 1.30269, 11.893793], [4.179725, 1.30269, 20.018541], [1.579275, 4.45631, 4.355703], [1.579275, 4.45631, 12.480451], [1.579275, 4.45631, 20.605199], [4.458775, 4.18219, 3.769045], [4.458775, 4.18219, 11.893793], [4.458775, 4.18219, 20.018541], [5.389178, 5.729866, 6.093561], [5.389178, -0.029134, 14.218309], [3.249322, 2.850366, 6.093561], [3.249322, 2.850366, 14.218309], [3.249322, 2.850366, 22.343057], [0.0, 0.0, 0.0], [5.759, 0.0, 8.124748], [5.759, 0.0, 16.249496], [2.8795, 2.8795, 8.124748], [2.8795, 2.8795, 16.249496], [5.759, 0.0, 4.062374], [5.759, 0.0, 12.187122], [5.759, 0.0, 20.31187], [2.8795, 2.8795, 4.062374], [2.8795, 2.8795, 12.187122], [2.8795, 2.8795, 20.31187], [2.92934, 5.68951, 2.031187], [2.92934, 5.68951, 10.155935], [2.92934, 5.68951, 18.280683], [5.70916, 2.81001, 2.031187], [5.70916, 2.81001, 10.155935], [5.70916, 2.81001, 18.280683], [2.82966, 0.06949, 6.093561], [2.82966, 0.06949, 14.218309], [0.04984, 2.94899, 6.093561], [0.04984, 2.94899, 14.218309], [0.04984, 2.94899, 22.343057], [1.141109, 1.733793, 24.132868], [1.153083, 1.688808, 32.352185], [1.165057, 1.643823, 40.571502], [3.990867, 1.100394, 24.420205], [4.002841, 1.055409, 32.639522], [4.014815, 1.010424, 40.858839], [3.987874, 1.11164, 0.022319], [1.774119, 4.636114, 24.375567], [1.786093, 4.591129, 32.594884], [1.798067, 4.546144, 40.814201], [4.623878, 4.002715, 24.662904], [4.635852, 3.95773, 32.882221], [4.647826, 3.912745, 41.101538], [4.620885, 4.013961, 0.265018], [0.252454, 0.188669, 26.456774], [0.264428, 0.143684, 34.676091], [0.276402, 0.098699, 42.895408], [2.678021, 2.64569, 26.517241], [2.689995, 2.600705, 34.736558], [2.701969, 2.55572, 42.955875], [1.526878, 1.421576, 28.769131], [1.538852, 1.376591, 36.988448], [1.550826, 1.331606, 45.207765], [4.336076, 1.507209, 28.485683], [4.34805, 1.462224, 36.705], [4.360024, 1.417239, 44.924317], [1.440884, 4.184314, 28.529406], [1.452858, 4.139329, 36.748723], [1.464832, 4.094344, 44.96804], [4.250082, 4.269947, 28.245958], [4.262056, 4.224962, 36.465275], [4.27403, 4.179977, 44.684592], [5.512532, 5.547839, 22.338998], [5.524506, 5.502854, 30.558315], [5.53648, 5.457869, 38.777632], [5.548454, 5.412884, 46.996949], [3.098939, 3.045833, 30.497848], [3.110913, 3.000848, 38.717165], [3.122887, 2.955863, 46.936482], [5.761993, -0.011246, 24.397886], [5.773967, -0.056231, 32.617203], [5.785941, -0.101216, 40.83652], [2.882493, 2.868254, 24.397886], [2.894467, 2.823269, 32.617203], [2.906441, 2.778284, 40.83652], [2.8795, 2.8795, 0.0], [5.76798, -0.033739, 28.507544], [5.779954, -0.078724, 36.726861], [5.791928, -0.123709, 44.946178], [2.88848, 2.845761, 28.507544], [2.900454, 2.800776, 36.726861], [2.912428, 2.755791, 44.946178], [2.842725, 0.062864, 26.473052], [2.854699, 0.017879, 34.692369], [2.866673, -0.027106, 42.911686], [5.779064, 2.844505, 26.566486], [0.032038, 2.79952, 34.785803], [0.044012, 2.754535, 43.00512], [2.922262, 5.673644, 22.32272], [2.934236, 5.628659, 30.542037], [2.94621, 5.583674, 38.761354], [2.958184, 5.538689, 46.980671], [5.756897, 2.847018, 30.448603], [5.768871, 2.802033, 38.66792], [5.780845, 2.757048, 46.887237]]}, "structure_after_relaxing_A": {"symbols": ["O", "O", "O", "O", "O", "O", "O", "O", "O", "O", "O", "O", "O", "O", "O", "O", "O", "O", "O", "O", "O", "O", "O", "O", "O", "O", "O", "O", "O", "O", "O", "O", "O", "Sn", "Sn", "Sn", "Sn", "Sn", "Sn", "Sn", "Sn", "Sn", "Sn", "Sn", "Pb", "Pb", "Pb", "Pb", "Pb", "Pb", "Pb", "Pb", "Pb", "Pb", "Pb", "O", "O", "O", "O", "O", "O", "O", "O", "O", "O", "O", "O", "O", "O", "O", "O", "O", "O", "O", "O", "O", "O", "O", "O", "O", "O", "O", "O", "O", "O", "O", "O", "O", "O", "O", "O", "O", "O", "O", "Zr", "Zr", "Zr", "Zr", "Zr", "Zr", "Zr", "Zr", "Zr", "Zr", "Ti", "Ti", "Ti", "Pb", "Pb", "Pb", "Pb", "Pb", "Pb", "Pb", "Pb", "Pb", "Pb", "Pb", "Pb", "Pb"], "cell": [[5.759, 0.0, 0.0], [0.0, 5.759, 0.0], [0.038916, -0.146201, 49.055837]], "positions": [[1.261391, 1.488921, 48.826889], [1.300225, 1.57681, 7.831419], [1.299446, 1.574951, 15.951278], [4.179725, 1.30269, 8.418077], [4.180557, 1.298301, 16.536444], [1.721095, 4.427401, 48.850828], [1.579275, 4.45631, 7.831419], [1.579909, 4.452853, 15.951636], [4.458775, 4.18219, 8.418077], [4.460847, 4.177853, 16.537718], [0.369943, -0.041354, 2.042426], [0.369822, 0.029134, 10.155935], [0.370729, 0.033342, 18.266202], [2.59751, 2.978482, 2.038961], [2.509678, 2.908634, 10.155935], [2.507912, 2.895292, 18.268303], [1.288042, 1.593906, 4.341068], [1.300225, 1.57681, 12.480451], [1.293281, 1.57288, 20.586177], [4.167003, 1.288742, 3.785302], [4.179725, 1.30269, 11.893793], [4.169892, 1.283511, 20.021242], [1.619235, 4.495504, 4.323805], [1.579275, 4.45631, 12.480451], [1.581162, 4.443953, 20.587119], [4.49897, 4.150404, 3.797394], [4.458775, 4.18219, 11.893793], [4.458206, 4.171029, 20.007721], [5.396318, 5.7102, 6.096669], [5.389178, -0.029134, 14.218309], [3.251558, 2.860521, 6.098544], [3.249322, 2.850366, 14.218309], [3.191882, 2.792504, 22.335234], [0.005508, 0.007702, -0.002394], [5.759, 0.0, 8.124748], [5.759472, -0.004549, 16.24121], [2.8795, 2.8795, 8.124748], [2.881255, 2.876335, 16.24369], [5.749857, 0.012634, 4.068518], [5.759, 0.0, 12.187122], [5.767002, -0.017733, 20.287234], [2.883791, 2.871137, 4.072894], [2.8795, 2.8795, 12.187122], [2.879958, 2.876822, 20.295713], [2.84536, 5.600808, 2.028693], [2.92934, 5.68951, 10.155935], [2.933495, 5.685503, 18.272169], [5.683705, 2.861366, 2.025319], [5.70916, 2.81001, 10.155935], [5.717077, 2.794261, 18.269091], [2.826358, 0.068922, 6.094036], [2.82966, 0.06949, 14.218309], [0.035826, 2.967871, 6.093102], [0.04984, 2.94899, 14.218309], [0.061184, 2.910703, 22.323992], [1.151052, 1.712107, 24.203756], [1.153083, 1.688808, 32.352185], [1.188347, 1.62793, 40.565016], [3.998682, 1.104442, 24.578398], [4.002841, 1.055409, 32.639522], [4.07258, 1.067714, 40.884918], [4.15651, 1.251998, 0.153836], [1.703462, 4.559442, 24.232165], [1.786093, 4.591129, 32.594884], [1.814933, 4.555599, 40.750086], [4.623073, 3.999947, 24.638508], [4.635852, 3.95773, 32.882221], [4.636471, 3.936864, 41.068545], [4.575809, 4.099336, 0.164338], [0.228718, 0.111931, 26.450889], [0.264428, 0.143684, 34.676091], [0.347128, -0.110276, 42.906066], [2.599339, 2.654306, 26.532172], [2.689995, 2.600705, 34.736558], [2.782165, 2.854681, 42.958202], [1.403401, 1.431724, 28.758612], [1.538852, 1.376591, 36.988448], [1.527471, 1.444235, 45.121794], [4.186645, 1.34326, 28.408133], [4.34805, 1.462224, 36.705], [4.328363, 1.403906, 44.841401], [1.445858, 4.166551, 28.605266], [1.452858, 4.139329, 36.748723], [1.664468, 4.283281, 45.067353], [4.264959, 4.160776, 28.305691], [4.262056, 4.224962, 36.465275], [4.459985, 4.12556, 44.737078], [5.422805, 5.744848, 22.308666], [5.474393, 5.563172, 30.558362], [5.53648, 5.457869, 38.777632], [5.608781, 5.472404, 47.00832], [3.077296, 2.816624, 30.494998], [3.110913, 3.000848, 38.717165], [3.19951, 2.932271, 46.915288], [5.755843, -0.020638, 24.379594], [5.773967, -0.056231, 32.617203], [5.784875, -0.08968, 40.840466], [2.91481, 2.901084, 24.425051], [2.894467, 2.823269, 32.617203], [2.884244, 2.750105, 40.809048], [2.84423, 2.825294, -0.041432], [5.786763, -0.053343, 28.505531], [5.779954, -0.078724, 36.726861], [5.757417, -0.061158, 44.95634], [2.921691, 2.900644, 28.536335], [2.900454, 2.800776, 36.726861], [2.847972, 2.710426, 44.923406], [2.9178, 0.170848, 26.536293], [2.854699, 0.017879, 34.692369], [2.79754, -0.342126, 42.930755], [5.886411, 2.774208, 26.519098], [0.032038, 2.79952, 34.785803], [-0.168948, 2.842876, 42.992724], [2.886149, 5.88439, 22.327722], [2.96445, 5.881157, 30.528506], [2.94621, 5.583674, 38.761354], [2.824481, 5.438278, 46.933448], [5.835009, 2.848809, 30.453114], [5.768871, 2.802033, 38.66792], [5.624061, 2.89216, 46.945322]]}}, "run_times": ["r²SCAN relaxation of a strained layer in the DFT code, 4 runs (20 atoms): 55 to 120 s each on 16 vCPUs (AMD EPYC).", "r²SCAN bands and permittivity of a strained layer in the DFT code, 2 runs (20 atoms): 109 to 135 s each on 16 vCPUs (AMD EPYC).", "r²SCAN, HSE06, dielectric-dependent hybrid and spin–orbit levels of a strained layer in the DFT code, 2 runs (20 atoms): 162 to 339 s each on 16 vCPUs (AMD EPYC, Intel Xeon).", "r²SCAN relaxation of the superlattice (120 atoms): 433 s on 16 vCPUs (AMD EPYC)."]}